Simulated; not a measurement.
{"formula": "NaBH4", "space_group": "P4_2/nmc", "property": "point defect", "of": {"defect": "Al on B's site"}, "method": {"name": "r²SCAN supercell at one k-point, searched from several starting structures in PBEsol, corrected for its size, and set against HSE06's band edges", "program": "VASP 6.6.1, with our DFT code for the band edges and the permittivity, and pydefect 0.10.1 for the correction"}, "notes": ["Charges from +4 to −2 were calculated, in a supercell of 96 atoms whose images lie 10.4 Å apart. There, at one mean-value k-point, away from Γ, VASP relaxed 28 defect structures with PBEsol, and then, with r²SCAN, the best at each charge that the defect held. A relaxation stops, often at its first step in the second functional, once it is predicted to gain under 4 meV more in the first or 8 meV in the second, and that gain is counted. One that runs out of steps may have up to 50 meV left. The size correction (after Kumagai and Oba) uses a static permittivity of 4.9 to 7.6 by axis.", "The remaining notes are on the crystal's structure and ground state.", "The gap in r²SCAN is typically 20 to 30% too narrow, by our tests."], "caution": "Some of these results are doubtful; see the notes after them.", "structure": {"origin_choice": 2, "cell": {"a": 4.294, "c": 5.802}, "sites": [["Na", "2a", 0.75, 0.25, 0.75], ["B", "2b", 0.75, 0.25, 0.25], ["H", "8g", 0.25, 0.5175, 0.6295]], "relaxed_in": "r²SCAN", "starting_structure": "a calculated one from the Materials Project"}, "values": {"stable_charges": null, "transition_levels": null, "formation_energy_with_fermi_level_at_valence_band_top_eV": null, "formation_energy_with_fermi_level_in_mid_gap_eV": null}, "ground_state": {"method": "r²SCAN", "program": "our DFT code", "energy_above_hull_meV_per_atom": 0, "magnetic_order": "none"}, "notes_on_the_results": {"notes": ["The band edges are HSE06's, by our DFT code, 7.6 eV apart. Aligned by the mean electrostatic potential, HSE06's valence-band top lies 0.55 eV below r²SCAN's, and its conduction-band bottom 0.25 eV above r²SCAN's, whose gap is 6.82 eV with the supercell's settings. Unless it is said below, a deep level stays put while those edges move, so its depth changes by that edge's shift.", "The defect's levels aren't settled, since at a charge of +4 and +3 the whole cell rearranged. Started from the same rearrangement, the perfect supercell gains nothing that matters in PBEsol, so the rearrangement is the defect's own, and reaches too far for this cell.", "The study goes on without counting those runs of the defect, so none of the numbers below is settled. That leaves no calculated state at a charge of +3, though one there may be stable. It may lie far lower, so any formation energy below may be far too high, and any charge beyond those that were calculated is a guess. As the Fermi level rises through the gap, the defect's charge goes from +4 to +2, then 0, then −2. (+4/+2) isn't settled: at a charge of +3, a state that holds its electron may be missing. Whatever that state's energy, the charges +4 and +2 cross 0.77 eV above the valence-band top and 6.84 eV below the conduction-band bottom. The charge of +2 may not be stable at all, since the state at a charge of +3 may lie lower. (+2/0) lies 2.92 eV above the valence-band top and 4.69 eV below the conduction-band bottom. It takes more than one electron at once (negative U), and there the charge +1 lies 1.32 eV higher. (0/−2) lies 6.78 eV above the valence-band top and 0.83 eV below the conduction-band bottom. It takes more than one electron at once, but there the charge −1 lies 0.02 eV higher, so near that a negative U isn't shown.", "At a charge of 0, it has 4 H at 1.61 Å, where B had 4 H at 1.22 Å. At a charge of +2, it has 4 H at 1.57 to 1.89 Å, where B had 4 H at 1.22 Å (of which 2 H are now 2.62 to 2.71 Å away), and lies 1.9 Å off the site, and 2 H atoms have moved 1.4 to 1.6 Å off their sites, and two H have formed a bond of 0.75 Å. At a charge of −2, it has 4 H at 1.68 to 1.80 Å, where B had 4 H at 1.22 Å, and 2 H atoms have moved 1.3 to 1.5 Å off their sites. At a charge of +4, it has 4 H at 1.58 to 1.85 Å, where B had 4 H at 1.22 Å (of which 2 H are now 2.84 to 4.03 Å away), and lies 1.7 Å off the site, and 2 H atoms have moved 2.3 to 2.9 Å away from the defect's site, and two H have formed a bond of 0.88 Å.", "Formation energy, not settled: 1.55 eV with the Fermi level in mid-gap (−5.85 eV at the valence-band top and −0.12 eV at the conduction-band bottom), with chemical potentials, counted from the elements at 0 K, of 0.00 eV for Al and −0.29 eV for B, in equilibrium with elemental Al, solid NaH from the Materials Project and solid Na₂B₁₂H₁₂ from the Materials Project. By these energies the crystal can't form from H₂ at 1000 K and 1 bar (−0.71 eV for H), so the growth that needs the least of that gas is taken, whether or not it is the best. Where the energy is below zero, the defect would form until it had moved the Fermi level.", "At a charge of −2 the defect can capture a hole from the valence-band top, which frees 6.77 eV. Its luminescence isn't settled, since its levels aren't, so these numbers are only for information. The atoms then move, by 2.6 amu^½ Å in mass-weighted distance, and give 1.38 eV to phonons, so the emission peaks at 5.39 eV. Of that relaxation, 0.50 eV is the correction for the cell's size, mostly for the ions' polarisation beyond it. The motion and its forces are only those within the cell. By the forces that set off that motion, the phonons' mean energy is 85 meV, and so the Huang–Rhys factor is 16. That makes the band 0.80 eV wide at half its height in the cold, and 0.84 eV at 300 K. The two states' parabolas cross 5.3 eV up, which is the classical barrier to capture without light. Any error in HSE06's gap passes into these energies. This capture is at the level (−1/−2), 6.77 eV above the valence-band top and 0.85 eV below the conduction-band bottom. That isn't among the levels above, since the state at a charge of −1 misses being stable by 0.02 eV where it comes nearest. In that state, with one unpaired electron and 64% of the atoms' spin on one Al and two H, it has 4 H at 1.65 to 1.69 Å, where B had 4 H at 1.22 Å, and 2 H atoms have moved 0.7 to 0.9 Å off their sites.", "At a charge of +4, +3 and +2 at least one starting structure didn't settle, or rearranged the whole cell, and is left out.", "These further numbers aren't settled. States at a charge of +4 and +3 aren't counted, since the whole cell rearranged. If they are counted, then by r²SCAN's own states, at +4, +3, +2, +1, 0, −1 and −2, (+4/+2) lies 2.07 eV above the valence-band top, the metastable (+4/+3) lies 3.71 eV below the conduction-band bottom and the uncounted state at a charge of +3 misses being stable by 1.84 eV.", "An electron that might trap itself beside it wasn't sought. This Al has its usual valence at a charge of 0, so at −2 the last electrons may be trapped on the host's atoms beside it. This Al has no valence electron left to give once the defect's charge is 0, so at +2 and +4 the further holes are on the host's atoms. Only the nearest neighbours are listed, so longer bonds may be left out."], "on_the_method": {"known_error": "This sort of defect wasn't checked systematically, but donors' levels deeper than 0.1 eV were 0.4 eV from measured ones on average, and anion vacancies' 0.6 eV; formation energies were 0.5 eV off for Schottky and Frenkel pairs, nearly all in halides, and a like calculation of neutral oxygen vacancies was 0.8 eV off."}}, "run_times": {"this_property": ["Our DFT code, r²SCAN single point, 2 runs (12 atoms): 5 s (96 k-points) and 5 s (360 k-points) on 4 vCPUs (Intel Xeon).", "Our DFT code, HSE06 single point with band energies (12 atoms, 54 k-points, bands at 4 k-points): 10 s on 16 vCPUs (AMD EPYC).", "Our DFT code, r²SCAN single point with band energies (12 atoms, 245 k-points, bands at 4 k-points): 4 s on 4 vCPUs (AMD EPYC).", "Our DFT code, r²SCAN DFPT Γ-point phonons, permittivity and Born charges with their ground state (12 atoms, 96 k-points, further k-points of its own for the field's response): 17 s on 4 vCPUs (Intel Xeon Platinum 8488C).", "pydefect, finite-size charge corrections, 36 runs: 2 to 4 s each on 4 vCPUs, summing to 92 s.", "Its runs, timed or not, include those on the perfect crystal, and any on an element, but not those behind its hull of competing phases."]}}